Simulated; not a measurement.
{"formula": "Y2Pt3Cu", "space_group": "P6_3/mmc", "property": "Bader charges", "method": {"name": "r²SCAN, with Bader's analysis of the density", "program": "our DFT code", "known_error": "In our tests on over 100 crystals, our DFT code's and VASP's mean charges of an element differed by 0.01 e in the median, and by about 0.3 e at most, in perchlorates, where our DFT code's match a calculation with all the electrons."}, "notes": ["A Bader charge is not an oxidation state: in a salt it's usually smaller, and in an alloy it also counts how the atoms share the space.", "Our own script averages the atoms' charges, and gives any maximum of the density on a bond between two like atoms of a non-metal or metalloid to those atoms.", "Electrons between the atoms, as in an electride, count as an atom's unless the density has a maximum there.", "The values leave out spin–orbit coupling."], "structure": {"cell": {"a": 5.496, "c": 8.288}, "sites": [["Y", "4f", "1/3", "2/3", 0.058], ["Pt", "6h", 0.8338, 0.6676, 0.25], ["Cu", "2a", 0, 0, 0]], "relaxed_in": "r²SCAN", "starting_structure": "a calculated one from the Alexandria database"}, "values": {"mean_charges_e": {"Y": 1.71, "Pt": -1.13, "Cu": -0.02}, "mean_basin_volumes_Å3": {"Y": 14.7, "Pt": 22.0, "Cu": 13.2}}, "ground_state": {"method": "r²SCAN", "program": "our DFT code", "energy_above_hull_meV_per_atom": 24, "magnetic_order": "none"}, "run_times": {"this_property": ["Our DFT code, r²SCAN single point with Bader charges (12 atoms, 486 k-points): 33 s on 4 vCPUs (AMD EPYC)."]}}